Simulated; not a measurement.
{"formula": "Ca6Si3O11(OH)2", "space_group": "P-1", "property": "spin–orbit splittings at the band edges", "method": {"name": "r²SCAN with spin–orbit coupling", "program": "dft", "known_error": "In our tests on 11 semiconductors with no atom heavier than tellurium, r²SCAN's split-off energies were typically 5% under the measured ones (in Carrier and Wei, arXiv:cond-mat/0403409), while its gaps are usually too narrow, and its spin splittings have had only one test against measurement (Sakano et al., arXiv:1205.3005)."}, "notes": ["The bands, and so the gap, were made self-consistent with spin–orbit coupling, with no atom moved.", "The crystal has an inversion, which with time reversal keeps every level twofold, so no band's spins are split.", "The remaining notes are on the crystal's structure and ground state.", "The gap in r²SCAN is typically 20 to 30% too narrow, by our tests."], "values": {"r²SCAN_gap_without_the_coupling_eV": 5.27, "r²SCAN_gap_with_the_coupling_eV": 5.27, "valence_top_at": "Γ", "conduction_bottom_at": "Γ", "valence_spin_splitting_meV": 0, "valence_spin_splitting_coefficient_α_eV_Å": 0, "conduction_spin_splitting_meV": 0, "conduction_spin_splitting_coefficient_α_eV_Å": 0}, "structure": {"cell": {"a": 6.815, "b": 6.923, "c": 12.852, "alpha": 90.95, "beta": 97.67, "gamma": 98.15}, "sites": [["Ca", "2i", 0.0636, 0.035, 0.3233], ["Ca", "2i", 0.0948, 0.4765, 0.7041], ["Ca", "2i", 0.1833, 0.8118, 0.1248], ["Ca", "2i", 0.3095, 0.7956, 0.5124], ["Ca", "2i", 0.3914, 0.4724, 0.2901], ["Ca", "2i", 0.4214, 0.8036, 0.899], ["H", "2i", 0.303, 0.9694, 0.7278], ["H", "2i", 0.434, 0.8859, 0.3238], ["Si", "2i", 0.1129, 0.2888, 0.0979], ["Si", "2i", 0.2155, 0.3006, 0.509], ["Si", "2i", 0.3105, 0.2824, 0.8841], ["O", "2i", 0.0222, 0.2171, 0.5659], ["O", "2i", 0.1101, 0.8102, 0.9473], ["O", "2i", 0.1173, 0.1824, 0.8038], ["O", "2i", 0.1156, 0.4907, 0.1641], ["O", "2i", 0.1416, 0.3718, 0.3911], ["O", "2i", 0.2437, 0.1547, 0.1776], ["O", "2i", 0.2471, 0.3329, 1], ["O", "2i", 0.2644, 0.8366, 0.7004], ["O", "2i", 0.3107, 0.7959, 0.3153], ["O", "2i", 0.3356, 0.4853, 0.5829], ["O", "2i", 0.3458, 0.1285, 0.4866], ["O", "2i", 0.3864, 0.4874, 0.8315], ["O", "2i", 0.4863, 0.147, 0.9092]], "relaxed_in": "r²SCAN", "starting_structure": "a measured one from the Crystallography Open Database"}, "ground_state": {"method": "r²SCAN", "program": "dft", "energy_above_hull_meV_per_atom": 0, "magnetic_order": "none"}, "notes_on_the_results": {"notes": ["Without the coupling, neither edge is a threefold level that lies clear of the other bands, so no split-off energy is given."]}, "run_times": {"this_property": ["r²SCAN+SOC single point with band energies (48 atoms, 18 k-points, with a search for the band edges over many further k-points): 52 s on 16 vCPUs (AMD EPYC)."]}}